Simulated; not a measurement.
{"formula": "RbNa3Cu2P2", "space_group": "Pm", "property": "spin–orbit splittings at the band edges", "method": {"name": "r²SCAN with spin–orbit coupling", "program": "dft", "known_error": "In our tests on 11 semiconductors with no atom heavier than tellurium, r²SCAN's split-off energies were typically 5% under the measured ones (in Carrier and Wei, arXiv:cond-mat/0403409), while its gaps are usually too narrow, and its spin splittings have had only one test against measurement (Sakano et al., arXiv:1205.3005)."}, "notes": ["The bands, and so the gap, were made self-consistent with spin–orbit coupling, with no atom moved.", "Coordinates of k are in the reciprocal axes of the conventional cell."], "caution": "Some of these results are doubtful; see the notes after them.", "values": {"r²SCAN_gap_without_the_coupling_eV": 0.69, "r²SCAN_gap_with_the_coupling_eV": 0.69, "valence_top_at": "zone-boundary point k = (0, 0, 0.5)", "conduction_bottom_at": "Γ", "valence_spin_splitting_meV": 0, "valence_spin_splitting_coefficient_α_eV_Å": 0.11, "conduction_spin_splitting_meV": 0, "conduction_spin_splitting_coefficient_α_eV_Å": 0.14}, "structure": {"cell": {"a": 5.54, "b": 5.294, "c": 6.28, "beta": 105.9}, "sites": [["Rb", "1a", 0, 0, 0], ["Na", "1a", 0.3613, 0, 0.6753], ["Na", "1b", 0.1046, 0.5, 0.3768], ["Na", "1b", 0.746, 0.5, 0.6713], ["Cu", "2c", 0.5637, 0.2573, 0.1884], ["P", "1a", 0.777, 0, 0.4531], ["P", "1b", 0.3497, 0.5, 0.9108]], "relaxed_in": "r²SCAN", "starting_structure": "a calculated one from the Open Quantum Materials Database"}, "ground_state": {"method": "r²SCAN", "program": "dft", "energy_above_hull_meV_per_atom": 54, "magnetic_order": "none"}, "notes_on_the_results": {"notes": ["r²SCAN's gap with the coupling, 0.69 eV, is well under HSE06's with spin–orbit coupling, 1.20, which can make the spin splittings many times too large.", "Without the coupling, neither edge is a threefold level that lies clear of the other bands, so no split-off energy is given.", "Spins at the valence edge: the band's two branches lie within 1 meV of each other. Near the zone-boundary point k = (0, 0, 0.5) they part by 2αk, with a linear coefficient α of 0.11 eV Å along [0 1 0] and next to nothing across it. The spins keep mostly to one axis, roughly along [2 0 3]. Their component along it makes up 100% of their squared length, with each direction of k weighted by its splitting squared. Rashba's pattern makes up 50% of the spins' squared length, with the same weights.", "Spins at the conduction edge: the band's two branches lie within 1 meV of each other. Near Γ they part by 2αk, with a linear coefficient α of 0.14 eV Å along [0 1 0] and next to nothing across it. The spins keep mostly to one axis, along [3 0 −2]. Their component along it makes up 96% of their squared length, with each direction of k weighted by its splitting squared. Rashba's pattern makes up 32% of the spins' squared length, with the same weights.", "The remaining notes are on the crystal's structure and ground state.", "At its size, the gap in r²SCAN is typically 20 to 40% too narrow, by our tests, and can be under half the real one."]}, "run_times": {"this_property": ["r²SCAN+SOC single point with band energies (8 atoms, 90 k-points, with a search for the band edges over many further k-points): 32 s on 16 vCPUs (Intel Xeon)."]}}